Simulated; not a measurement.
{"formula": "NaBr", "space_group": "Fm-3m", "property": "the electronic and static permittivities, Born charges and optical vibrations at Γ", "method": {"name": "the dielectric response, starting from the crystal as relaxed in HSEsol", "program": "our DFT code", "run_in": "HSEsol", "as_run": ["Our DFT code calculated the response to a field and the vibrations at Γ by perturbation theory in HSEsol, for the relaxed crystal."], "by_quantity": ["birefringence: HSEsol, of the electrons alone, at long wavelengths; in size", "refractive index: HSEsol, of the electrons alone, at long wavelengths"], "in_general": "Perturbation theory gives the electronic permittivity and, except in most magnets, the Born charges. Where it can't take the ground state's functional, another stands in. Harmonic vibrations give the ions' part. Against measurements, r²SCAN's electronic permittivity was typically 5% off (HSE06's 2%), at worst 31% high or 66% low, and the top frequency 3%. Across 120 crystals, r²SCAN's static permittivity was typically 4% off below 20, and 21% above. Our DFT code gives the electrons' response and force constants. A repeat uses VASP. Our own scripts take slopes where runs give only forces or Berry phases, impose symmetry and sum rules, find the modes, and apply Gonze and Lee's formulas."}, "notes": ["Our DFT code calculated the response to a field and the vibrations at Γ by perturbation theory in HSEsol, for the relaxed crystal."], "structure": {"cell": {"a": 5.915}, "sites": [["Na", "4a", 0, 0, 0], ["Br", "4b", 0.5, 0.5, 0.5]], "relaxed_in": "HSEsol", "starting_structure": "a measured one from the Crystallography Open Database"}, "values": {"electronic_permittivity": 2.76, "static_permittivity": 6.3, "refractive_index": 1.661, "birefringence": 0, "lowest_optical_vibration_at_Γ_in_cm⁻¹": 137, "highest_vibration_at_Γ_without_the_longitudinal_shift_in_cm⁻¹": 137, "highest_vibration_at_Γ_with_the_longitudinal_shift_in_cm⁻¹": 208}, "notes_on_the_results": {"notes": ["Electronic permittivity ε∞, with the ions held: 2.76. Well below the gap and above the vibrations, the mean gives a refractive index of 1.661.", "Born charges in e, as means over directions: Na +1.12, Br −1.12.", "Static permittivity, with the ions free and the cell held: 6.31. The ions' part comes from the vibration at 137 cm⁻¹, whose kinetic energy is 78% Na and 22% Br.", "Optical vibrations at Γ, without the longitudinal shift, in cm⁻¹: 137* (×3). Those marked * are infrared-active. With the field that a long polar wave brings, the highest frequency in any direction is 208 cm⁻¹."]}, "run_times": {"this_calculation": ["Our DFT code, HSEsol DFPT Γ-point phonons with their ground state (2 atoms, 6×6×6 k-mesh): 28 s on 16 vCPUs (Intel Xeon).", "Our DFT code, HSEsol single point (2 atoms, 4×4×4 k-mesh): 2 s on 16 vCPUs (Intel Xeon).", "Our DFT code, HSEsol DFPT permittivity and Born charges with their ground state (2 atoms, 4×4×4 k-mesh, 4×4×4 k-mesh for the field's response in a reduced basis, 3×3×3 k-mesh for the exact exchange in that response): 37 s on 16 vCPUs (Intel Xeon).", "Together these used 18 vCPU-minutes."]}}